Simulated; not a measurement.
{"formula": "Ba2Mg3F10", "space_group": "C2/m", "property": "point defect", "of": {"defect": "S on F's site", "site": ["F", "4i", 0.3664, 0, 0.2566]}, "method": {"name": "r²SCAN supercell at one k-point, searched from several starting structures in PBEsol, relaxed in VASP, given its energies by single points in our DFT code, corrected for its size, and set against HSE06's band edges", "program": "VASP 6.6.1 for the supercells' structures, with our DFT code for their energies, our DFT code for the band edges and the permittivity, and pydefect 0.10.1 for the correction", "known_error": "Twenty-four acceptors' levels were 0.26 eV from measured ones on average, and mostly too deep; formation energies were 0.5 eV off for Schottky and Frenkel pairs, nearly all in halides, and a like calculation of neutral oxygen vacancies was 0.8 eV off. All those tests but the oxygen vacancies' had VASP's energies for the supercells, and not our DFT code's. The cells weren't relaxed again in our DFT code, which would usually change the energies only slightly. A capture's relaxation and emission peak are more sensitive to that."}, "notes": ["The remaining notes are on the crystal's structure and ground state.", "The gap of a halide in r²SCAN is typically 25 to 35% too narrow, by our tests."], "caution": "Some of these results are doubtful; see the notes after them.", "structure": {"cell": {"a": 18.487, "b": 5.931, "c": 7.783, "beta": 112}, "sites": [["Ba", "4i", 0.1143, 0, 0.7203], ["Ba", "4i", 0.2172, 0, 0.3154], ["Mg", "4g", 0, 0.2465, 0], ["Mg", "4i", 0.3227, 0, 0.984], ["Mg", "4i", 0.4262, 0, 0.5456], ["F", "4e", 0.25, 0.25, 0], ["F", "4h", 0, 0.2805, 0.5], ["F", "4i", 0.0168, 0, 0.1801], ["F", "4i", 0.2634, 0, 0.7195], ["F", "4i", 0.3664, 0, 0.2566], ["F", "4i", 0.4781, 0, 0.8179], ["F", "8j", 0.1107, 0.2473, 0.0263], ["F", "8j", 0.148, 0.262, 0.4736]], "relaxed_in": "r²SCAN", "starting_structure": "a calculated one from the Materials Project"}, "values": {"host_band_gap_eV": 9.49, "stable_charges": [3, 2, 1, 0, -1], "further_charges_may_be_stable": true, "transition_levels": [{"charges": "+3/+2", "above_valence_band_eV": 2.14, "below_conduction_band_eV": 7.35}, {"charges": "+2/+1", "above_valence_band_eV": 2.63, "below_conduction_band_eV": 6.85}, {"charges": "+1/0", "above_valence_band_eV": 3.24, "below_conduction_band_eV": 6.25}, {"charges": "0/-1", "above_valence_band_eV": 4.57, "below_conduction_band_eV": 4.91}], "formation_energy_with_fermi_level_at_valence_band_top_eV": {"+3": null, "+2": -2.79, "+1": null, "0": 3.08, "-1": 7.66}, "formation_energy_with_fermi_level_in_mid_gap_eV": 2.91, "growth_for_these_energies": {"favours_the_defect": "most", "chemical_potentials_from_elements_at_0_K_eV": {"S": -0.11, "F": -3.92}, "in_equilibrium_with": ["solid Ba₂Mg₇F₁₈ (structure by analogy)", "solid BaSF"]}, "unpaired_electrons": {"+3": null, "+2": 1, "+1": null, "0": 1, "-1": 0}, "capture_of_a_carrier": {"charge_before": 0, "captures": "electron", "zero_phonon_line_eV": 4.91, "relaxation_energy_eV": null, "mean_phonon_energy_meV": null, "huang_rhys_factor": null, "classical_barrier_to_nonradiative_capture_eV": null, "emission_peak_if_radiative_eV": null, "emission_width_at_300_K_eV": null}}, "ground_state": {"method": "r²SCAN", "program": "our DFT code", "energy_above_hull_meV_per_atom": 0, "magnetic_order": "none"}, "notes_on_the_results": {"notes": ["Charges from +3 to −1 were calculated, in a supercell of 60 atoms whose images lie 9.7 Å apart. There, at one mean-value k-point, away from Γ, VASP relaxed 17 defect structures with PBEsol, and then, with r²SCAN, the best at each charge that the defect held. A relaxation stops, often at its first step in the second functional, once it is predicted to gain under 4 meV more in the first or 8 meV in the second, and that gain is counted. One that runs out of steps may have up to 50 meV left. The size correction (after Kumagai and Oba) uses a static permittivity of 8.7 to 11.4 by axis. Of three sites it is on the one that is lowest at a charge of −1, by 0.05 and 0.42 eV in PBEsol. Its other charges were started only there, and on another site its levels may differ. Of the eight sites that F has, only three were calculated.", "Aligned by the mean electrostatic potential, HSE06's valence-band top lies 1.08 eV below r²SCAN's, and its conduction-band bottom 0.26 eV above r²SCAN's, whose gap is 8.15 eV with the supercell's settings. Unless it is said below, a deep level stays put while those edges move, so its depth changes by that edge's shift.", "The formation energies and levels are from single points in our DFT code with r²SCAN, at the same k-point, on the structures that VASP relaxed: the perfect cell's and the defect's at charges of +3, +2, +1, 0 and −1. The elements' energies are our DFT code's too, as the chemical potentials are. The structures, the spins, the orbitals that decide which states count and the relaxation that follows a capture are VASP's. So are r²SCAN's own gap and band edges above, and the energy by which the perfect crystal traps a carrier, which therefore compares only roughly with the energies here.", "At a charge of −1, it has 2 Mg at 2.27 to 2.36 Å and 3 Ba at 2.96 to 2.99 Å, where F had 2 Mg at 1.97 to 2.10 Å and 3 Ba at 2.98 Å. At a charge of 0, with one unpaired electron and 80% of the atoms' spin on one S, it has 2 Mg at 2.32 to 2.41 Å, 1 F at 2.82 Å and 3 Ba at 3.05 to 3.19 Å, where F had 2 Mg at 1.97 to 2.10 Å, 1 F at 2.63 Å and 3 Ba at 2.98 Å. At a charge of +1, it has 1 F at 1.87 Å, where F had 2 Mg at 1.97 to 2.10 Å (of which 2 Mg are now 2.37 to 2.44 Å away), and one F atom has moved 0.8 Å towards the defect's site. At a charge of +2, with one unpaired electron and 67% of the atoms' spin on one S, it has 1 F at 1.74 Å, where F had 2 Mg at 1.97 to 2.10 Å (of which 2 Mg are now 2.75 to 2.85 Å away), and lies 0.9 Å off the site, and one Mg atom has moved 0.8 Å away from the defect's site. At a charge of +3, it has 3 F at 1.73 to 2.09 Å, where F had 2 Mg at 1.97 to 2.10 Å (of which 2 Mg are now 2.70 to 2.86 Å away), and lies 1.0 Å off the site, and 2 F atoms have moved 0.9 to 1.0 Å towards the defect's site.", "At a charge of 0 the defect can capture an electron from the conduction-band bottom, which frees 4.91 eV. The energy that the atoms then give to phonons is too sensitive to the small forces that were left on the initial structure, so it isn't given, and nor is what follows from it. Any error in HSE06's gap passes into these energies. The electron is taken from its band's edge, though by this method it first traps itself in this crystal, by 0.83 eV, which would lower the zero-phonon line by as much.", "F₂ is taken as no richer than at 1000 K and 1 bar, and all else is at 0 K. With the Fermi level near enough to the valence-band top, or less than 1.83 eV below the conduction-band bottom, its energy is below zero, so it would form until it had pushed the Fermi level back.", "The size correction reaches 2.7 eV, so the energy at a charge of +3 is less sure. By this method, the last hole at a charge of +3 is bound hardly more deeply, if at all, than one that traps itself in the perfect crystal, which gains 1.97 eV with its self-interaction avoided. So it may belong or pass to the host, and that charge may not be stable. No charge more positive than +3 was calculated, though it may reach one, so a level may be missing, and the formation energy too high. Only the nearest neighbours are listed, so longer bonds may be left out. HSE06 often makes so wide a gap too narrow, by a few tenths of an eV or, in the widest, by over 2 eV, so levels may lie further from one edge or both than is given, and one just inside the true gap may be missed. The edges' error also passes into the formation energies of charged states, and of those with a shallow or localised carrier.", "With two or more holes, this defect may have a lower structure than the search found, since the atoms around it can then bond or move in more ways than were tried. So the values that this is likeliest to change aren't given, and the others are for the structures that were found."]}, "run_times": {"this_property": ["Our DFT code, r²SCAN single point (30 atoms, 24 k-points): 8 s on 16 vCPUs (Intel Xeon).", "Our DFT code, r²SCAN single point, 6 runs (60 atoms, 1 k-point): from 17 s (charged cell) to 74 s (spin-polarised) on 4 vCPUs (Intel Xeon), summing to 3.8 min.", "Our DFT code, HSE06 single point with band energies (30 atoms, 16 k-points, bands at 1 k-point): 2.1 min on 16 vCPUs (AMD EPYC).", "Our DFT code, r²SCAN single point with band energies (30 atoms, 48 k-points, bands at 4 k-points): 13 s on 16 vCPUs (AMD EPYC).", "Our DFT code, r²SCAN DFPT Γ-point phonons, permittivity and Born charges with their ground state (30 atoms, 24 k-points, further k-points of its own for the field's response): 5 s on one H100 GPU.", "pydefect, finite-size charge corrections, 20 runs: 2 to 3 s each on 4 vCPUs (Intel Xeon), summing to 43 s.", "Its runs, timed or not, include those on the perfect crystal, and any on an element, but not those behind its hull of competing phases."]}}